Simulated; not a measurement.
{"formula": "ZnAl4As4Se", "space_group": "R3m", "property": "band gap", "method": {"name": "HSE06, without phonons or spin–orbit coupling, but for the values that name the coupling", "program": "dft", "known_error": "In our tests on 150 semiconductors to which it gave 1 to 4 eV, HSE06 missed the measured gap by 0.3 eV on average, and was up to about 1 eV too narrow in ionic ones."}, "notes": ["In our tests on 16 gaps under 4 eV, HSE06 with the coupling was 0.2 eV narrower than measured on average, and it can be 1 eV narrower in an ionic crystal.", "Coordinates of k are in the reciprocal axes of the conventional cell."], "structure": {"cell": {"a": 4.014, "c": 49.143}, "sites": [["Zn", "3a", 0, 0, 0], ["Al", "3a", 0, 0, 0.1985], ["Al", "3a", 0, 0, 0.3984], ["Al", "3a", 0, 0, 0.5984], ["Al", "3a", 0, 0, 0.7984], ["As", "3a", 0, 0, 0.0488], ["As", "3a", 0, 0, 0.2489], ["As", "3a", 0, 0, 0.4487], ["As", "3a", 0, 0, 0.8487], ["Se", "3a", 0, 0, 0.6476]], "relaxed_in": "r²SCAN", "starting_structure": "a calculated one, made by putting other elements into a structure from the Materials Project or the Crystallography Open Database and relaxing it with the learned potential PET-OMat"}, "values": {"band_gap_eV": 2.14, "gap_type": "indirect", "valence_top_at": "Γ", "conduction_bottom_at": "zone-boundary point k = (0, 0.5, 1)", "least_direct_gap_eV": 2.48, "least_direct_gap_at": "Γ", "band_gap_with_spin_orbit_eV": 2.05}, "ground_state": {"method": "r²SCAN", "program": "dft", "energy_above_hull_meV_per_atom": 4, "band_gap_eV": 1.84, "magnetic_order": "none"}, "notes_on_the_results": {"notes": ["The gap with spin–orbit coupling is HSE06's, less the 0.09 eV that the coupling takes from the gap in r²SCAN on this structure."]}, "run_times": {"this_property": ["HSE06 single point with band energies (10 atoms, 49 k-points, bands at 1 k-point): 79 s on 16 vCPUs (AMD EPYC).", "r²SCAN+SOC single point with band energies (10 atoms, 49 k-points, with a search for the band edges): 2.2 min on 16 vCPUs (Intel Xeon).", "Together these used 57 vCPU-minutes.", "Of these, the runs added for a study of the band edges with spin–orbit coupling used 36 vCPU-minutes."]}}